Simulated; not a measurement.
{"formula": "C20H20AsF6O4S12", "space_group": "P-1", "property": "optical response and colour of a metal", "method": {"name": "r²SCAN+rVV10", "program": "dft", "known_error": "In our tests on 21 metals, its reflectance near 633 nm missed the measured one by 4 percentage points in the median, but by 19 to 28 in copper, TiN and AuAl₂, and in an earlier test by 38 in VN."}, "notes": ["The spectrum is that of independent particles, without local fields or spin–orbit coupling. The free electrons' damping isn't calculated, but taken as 0.1 eV. The transitions between bands are smeared by 0.1 eV, and their lifetimes, which would smooth peaks and dips, are left out.", "A reflectance is a flat surface's at normal incidence, and the colour is that of its mirror reflection in daylight. They and ε are means over polarisations. The film is free-standing and has that mean ε, and the sunlight is AM1.5G. The sphere is far smaller than the wavelength, and a value for a range is a mean over photon energy. The dip is the lowest clear local minimum from 390 to 750 nm, and its place is only rough.", "The lowest plasmon is taken as the first energy at which ε₁ rises through zero with an ε₂ under 2, or under 5 if that zero is sharp. The strongest peak of energy loss can lie far higher."], "caution": "The crystal's structure or ground state is in some doubt; see the notes after the results.", "structure": {"cell": {"a": 5.507, "b": 9.371, "c": 15.672, "alpha": 102.8, "beta": 98.07, "gamma": 107.39}, "sites": [["C", "2i", 0.2796, 0.5978, 0.0942], ["C", "2i", 0.3321, 0.4332, 0.1801], ["C", "2i", 0.3911, 0.9365, 0.2643], ["C", "2i", 0.3584, 0.3606, 0.6387], ["C", "2i", 0.4204, 0.9193, 0.7492], ["C", "2i", 0.3772, 0.5196, 0.8199], ["C", "2i", 0.4111, 0.5323, 0.3604], ["C", "2i", 0.4319, 0.3406, 0.9004], ["C", "2i", 0.4852, 0.2537, 0.492], ["C", "2i", 0.4855, 0.1665, 0.4096], ["H", "2i", 0.1856, 0.4958, 0.0361], ["H", "2i", 0.1886, 0.6847, 0.089], ["H", "2i", 0.2325, 0.3309, 0.122], ["H", "2i", 0.2403, 0.8718, 0.2033], ["H", "2i", 0.2749, 0.9463, 0.7843], ["H", "2i", 0.334, 0.2372, 0.8431], ["H", "2i", 0.3139, 0.6206, 0.8274], ["H", "2i", 0.4886, 0.8602, 0.2852], ["H", "2i", 0.3905, 0.3119, 0.9616], ["H", "2i", 0.5241, 0.861, 0.7859], ["As", "1a", 0, 0, 0], ["O", "2i", 0.2348, 0.554, 0.1745], ["O", "2i", 0.3222, 0.4593, 0.8915], ["S", "2i", 0.1596, 0.375, 0.7142], ["S", "2i", 0.2493, 0.3624, 0.2739], ["S", "2i", 0.2248, 0.9981, 0.3502], ["S", "2i", 0.2437, 0.191, 0.5496], ["S", "2i", 0.2482, 0.7879, 0.6391], ["S", "2i", 0.2618, 0.5744, 0.4491], ["F", "2i", 0.0694, 0.832, 0.0052], ["F", "2i", 0.0238, 0.9659, 0.8878], ["F", "2i", 0.3304, 0.1095, 0.0348]], "relaxed_in": "r²SCAN+rVV10", "starting_structure": "a measured one from the Crystallography Open Database"}, "values": {"unscreened_plasma_energy_of_free_electrons_eV": 0.59, "least_unscreened_plasma_energy_over_polarisations_eV": 0.02, "polarisation_of_plasmon_and_onset": "in the direction in which the crystal conducts best", "lowest_plasmon_eV": 0.58, "interband_onset_eV": null, "width_of_clear_window_above_plasmon_eV": 2.14, "reflectance_percent": {"450 nm": 14, "550 nm": 12, "633 nm": 9, "650 nm": 8}, "permittivity_at_633_nm": {"ε1": 3.4, "ε2": 0.11}, "dip_in_reflectance": {"wavelength_nm": 650, "reflectance_percent": 8}, "interband_ε2": {"0.5 eV": 0.03, "0.75 eV": 0.0, "1 eV": 0.0, "1.25 eV": 0.05, "1.5 eV": 0.71, "2 eV": 0.11, "3 eV": 1.9, "5 eV": 1.6}, "colour_CIELAB": {"L*": 40, "a*": -1, "b*": -6, "C*": 6}, "sunlight_absorbed_by_an_opaque_piece_percent": 88, "daylight_through_a_10_nm_film_percent": 93, "width_of_hyperbolic_range_eV": 0.27, "absorption_of_a_small_sphere_in_water_um2_per_um3": {"400 to 700 nm": 3.1, "700 to 1350 nm": 1.0}, "mean_interband_ε2_from_800_to_2500_nm": 0.13}, "ground_state": {"method": "r²SCAN+rVV10", "program": "dft", "energy_above_hull_meV_per_atom": 246, "magnetic_order": "none"}, "notes_on_the_results": {"notes": ["The free electrons' plasma energy is 0.59 eV (1.0 at 4° from a, 0.3 at 14° from b and 0.0 perpendicular to the ab plane). The plasmon is given for light polarised in the direction in which the crystal conducts best. With the transitions between bands, the lowest plasmon lies at 0.58 eV, where that polarisation's ε₁ rises through zero and ε₂, with the free electrons' part, is 0.49.", "Up to 8 eV, the mean ε₂ of the transitions between bands has local peaks of 2.3 at 1.7 eV, 2.5 at 3.1 eV and 2.2 at 4.7 eV. For light polarised in the direction in which the crystal conducts best, the ε₂ of the transitions between bands is already over 1 at 0.3 eV, the lowest energy that is looked at, so no onset is given. But it falls under 1 higher up. Counting only energies below 5 eV, it stays there longest from 0.38 eV, and that stretch ends at 2.72 eV. It stays under 1 from the plasmon up to 2.72 eV, which is a clear window of 2.14 eV.", "At 633 nm, depending on the polarisation, the reflectance runs from 6 to 13%, a contrast of 8 points by the unrounded values.", "Between 0.5 and 5 eV, a small sphere of it in water absorbs with its most prominent peak at 3.20 eV, where its cross-section for each volume is 15 μm² per μm³ and ε is 0.35 + 4.0i for the polarisation that absorbs most. By 5 eV that cross-section has risen further, to 20. The sphere's plasmon needs ε₁ near −3.5 and a small ε₂.", "From 0.3 eV, the lowest energy that is looked at, to 0.57 eV the crystal is hyperbolic: ε₁ is negative for one polarisation and positive for another, and in both larger in size than ε₂. The loss matters least at 0.44 eV, where ε is −4.4 + 1.3i at 32° from a and 5.2 + 0.02i at 27° from c. Its upper end is set by the negative ε₁, and just beyond it ε is −0.31 + 0.45i at 23° from a.", "The remaining notes are on the crystal's structure and ground state.", "Its volume ends 7% smaller than in the measured structure from which it began. The calculation leaves out thermal and zero-point expansion.", "The ground state's Fermi level lies about 0.4 eV above a gap of about 0.9 eV, with 3 electrons between them for every 63 atoms, and about 0.2 eV below a gap of about 1.8 eV, with 1 hole between them for every 63 atoms. A functional without exact exchange, or a high symmetry, can spread out a carrier that the real crystal traps."]}, "run_times": {"this_property": ["r²SCAN+rVV10 single point with independent-particle optics (63 atoms, 112 k-points, 56-point k-mesh for the optics, 363 bands, k·p interpolation between the k-points): 4.5 min on 16 vCPUs (Intel Xeon)."]}}